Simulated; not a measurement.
{"formula": "CsKCd2As2", "space_group": "P4mm", "property": "orbital make-up of the electronic states", "method": {"name": "r²SCAN+rVV10, with Löwdin's projections of the states", "program": "our DFT code", "known_error": "In our tests on 61 crystals, our DFT code and VASP agreed within 0.05 eV on a centre and 1 point on a share nine times in ten, but another choice of orbitals often changes a share by 10 to 60% of itself, and typically moves a centre by 0.1 eV, or by 0.3 for an early metal's d and 0.7 for a metal's p."}, "notes": ["Our DFT code projects the states on free atoms' orbitals, made orthogonal by Löwdin's method, and our own script averages over energy, so counts and shares are approximate.", "A shell's centre is the mean energy of the middle 80% of its filled states, over all its element's atoms, and its marks are the means around their 10% and 90% points. Its count includes its share of the bonds, so a formally empty shell has one too.", "In our tests against measurement (in arXiv:1505.05245 and arXiv:2007.11150), r²SCAN put the d states of Zn and Cd 1.6 to 3.2 eV too high.", "Energies are from the valence-band top, and states are counted down to −17 eV. A shell may have gaps between its marks, so its centre is a mean and needn't be a level. Weight in a distant band can pull a mark far out, and the centre too.", "The shares of the highest filled and the lowest empty state are means over any states that are degenerate with them. Those within 0.3 eV can differ, since a flatter band nearby can outweigh that state.", "The empty d shell of Cs isn't projected on, so the other atoms' shares take in part of that weight.", "These states are calculated without spin–orbit coupling, which would split Cs 5p."], "caution": "Some of these results are doubtful; see the notes after them.", "structure": {"cell": {"a": 4.583, "c": 8.431}, "sites": [["Cs", "1a", 0, 0, 0], ["K", "1b", 0.5, 0.5, 0.3104], ["Cd", "2c", 0.5, 0, 0.6345], ["As", "1a", 0, 0, 0.4402], ["As", "1b", 0.5, 0.5, 0.8219]], "relaxed_in": "r²SCAN+rVV10", "starting_structure": "a calculated one from the Open Quantum Materials Database"}, "values": {"filled_shells": {"Cs 5p": {"electrons_per_atom": 5.9, "centre_eV": -9.57, "lower_mark_eV": -9.9, "upper_mark_eV": -8.9}, "K 3p": {"electrons_per_atom": 6.0, "centre_eV": -15.11, "lower_mark_eV": -15.2, "upper_mark_eV": -15.0}, "Cd 4d": {"electrons_per_atom": 10.0, "centre_eV": -8.77, "lower_mark_eV": -9.3, "upper_mark_eV": -8.3}, "As 4s": {"electrons_per_atom": 1.8, "centre_eV": -10.23, "lower_mark_eV": -11.2, "upper_mark_eV": -6.4}, "As 4p": {"electrons_per_atom": 4.7, "centre_eV": -1.93, "lower_mark_eV": -4.6, "upper_mark_eV": -0.7}}, "shares_within_0.3_eV_of_the_valence_band_top_percent": {"As 4p": 92, "Cd 4d": 3, "the rest": 5}, "shares_within_0.3_eV_of_the_conduction_band_bottom_percent": {"As 4s": 10, "As 4p": 8, "the rest": 82}, "shares_of_the_highest_filled_state_percent": {"As 4p": 94, "Cd 4d": 3, "the rest": 2}, "shares_of_the_lowest_empty_state_percent": {"As 4s": 27, "As 4p": 8, "the rest": 65}}, "ground_state": {"method": "r²SCAN+rVV10", "program": "our DFT code", "energy_above_hull_meV_per_atom": 15, "magnetic_order": "none"}, "notes_on_the_results": {"notes": ["The highest energy at which Cs 5p holds most of the states is −9.37 eV, and the next band begins 0.05 eV above that. The highest energy at which K 3p holds most of the states is −15.02 eV, and the next band begins 3.65 eV above that.", "The rest of the states lies in shells that aren't named, such as most elements' outer s, or in no orbital, as between the atoms. At the conduction-band bottom it is so large that the named shells are a poor description. Most metals' empty p shells aren't projected on, so their neighbours' counts and shares take in part of that weight.", "The remaining notes are on the crystal's structure and ground state.", "At its size, the gap in r²SCAN+rVV10 is typically 20 to 40% too narrow, by our tests, and can be under half the real one."]}, "run_times": {"this_property": ["Our DFT code, r²SCAN+rVV10 single point with density of states (6 atoms, 196 k-points, 1,008-point k-mesh for the density of states): 19 s on 16 vCPUs (Intel Xeon)."]}}